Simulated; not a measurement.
{"material": "amorphous SiO₂/largely crystalline HfO₂ with an oxide layer of 50% Ga and 50% In, at 10.9×10¹⁴ cations/cm²", "family": "thinner and thicker dipole layers between amorphous silica and largely crystalline hafnia", "design": {"dopant": "In", "codopant": "Ga", "share": 50, "cations": 12}, "added_cations_1e14_per_cm2": {"Ga": 5.44, "In": 5.44}, "method": "Learned potentials made this structure. NEP89 quenched the two films, and PET-MAD relaxed them, and then, with every mass set to 25 u, melted the middle of the stack at 5000 K, held it at 3200 K for 4.5 ps, cooled it to 1400 K in 9 ps and then to 100 K, and relaxed it. r²SCAN at 500 eV (PAW, Γ point, dipole correction) then relaxed it for up to 12 steps, towards 0.12 eV/Å. Atoms tagged 0 stayed where the potentials put them, and those tagged 2 moved as one body. The undoped stacks' and crystalline oxides' values were calculated beforehand in the DFT code, with the same PAW files. A threshold shift is the vacuum step of a blank, which is the same stack with a layer of HfO₂, less this stack's. The blank's layer has as many cations as this one. What HSE06 adds to the blank is taken from a blank with eight. No cell was tested for whether bonds still join the silica to the hafnia.", "check_against_measurements": "At this dose the method failed its check. With La, Al and Y, mean shifts from the blank were 0.37 V off, where predicting no shift gives 0.29, though the three came out in the measured order. From the stack with no layer, which wasn't the check's zero, they were 0.20 V off. The measured values were interpolated or scaled from other doses, and the other elements and quantities are unchecked at this one. No measured shift was compared for Ga. No measured shift was compared for In.", "limits": "There is no silicon channel, gate metal or fixed charge, and the layer was put at the interface by hand. The potentials have no explicit long-range electrostatics. PET-MAD's energies favour large dipoles more than r²SCAN's do, so it probably exaggerates differences between layers. The slab's free faces can set its gap. The melt's height is fixed by an assumed volume for each oxide, which the added thickness mostly repeats.", "note": "This is one small glass. Its step scatters from glass to glass by 0.6 to 1.2 V, depending on the layer, so only the mean of many is a prediction. A state's shares are as the DFT code divides it among the atoms, and another division would give other shares.", "zero_of_the_shifts": "The blank only adds HfO₂ to HfO₂, which should shift nothing, yet its vacuum step lies 0.41 ± 0.05 V from that of the stack with no layer, for an unknown cause. So the zero of these shifts is unsure by about that much, and those from the blank were mostly more negative than the measured ones. This layer's mean shift is negative from the blank and positive from the stack with no layer, so the calculation doesn't show which way it moves a threshold.", "threshold_shift_of_all_cells_V": {"mean": -0.045, "standard_error": 0.074, "cells": 126, "mean_from_the_stack_with_no_layer": 0.359}, "r2SCAN": {"vacuum_step_hafnia_less_silica_eV": -1.285, "slab_gap_eV": 2.828, "highest_filled_state_shares": {"O": 0.94, "Si": 0.0, "Hf": 0.05, "In": 0.0, "Ga": 0.0}, "lowest_empty_state_shares": {"O": 0.56, "Si": 0.02, "Hf": 0.06, "In": 0.29, "Ga": 0.07}, "threshold_shift_V": -0.492, "largest_force_left_eV_per_angstrom": 0.069, "dopants": {"Ga": {"effective_coordination_number": 4.09, "oxygen_bond_angstrom": 1.868, "share_of_its_oxygens_on_Si": 0.21, "share_of_its_oxygens_on_Hf": 0.63}, "In": {"effective_coordination_number": 4.71, "oxygen_bond_angstrom": 2.13, "share_of_its_oxygens_on_Si": 0.18, "share_of_its_oxygens_on_Hf": 0.64}}, "Si_O_Si_bridges": 44, "oxygens_on_one_Si": 8, "O_O_bonds": 0}, "structure_from_the_learned_potentials": {"cell_angstrom": [10.5, 10.5, 30.0], "elements": "O Si O Si O O O O O O Si O Si O O O O Si O Si O O O Si O O Si O O O O Si Si Si O O Si O Si O O O O O O O Si Si Si O Si O Si Si O Si O O O O Si O Si Si O O O O O O Si O O Hf O O O O O O O Hf O O Hf O O Hf Hf Hf Hf O O O O O Hf O O O O O Hf O Hf Hf Hf O Hf O Hf Hf O O O Hf O Hf Hf O O O O Hf O O O O O O Hf O O Hf O O Hf O O Hf Hf O O O In O Ga O In Ga In Ga Ga O In O O O Ga O In O O O O O O O O O Ga O O In", "tags": "100011000101101101011011100110011111000111001110001001111000010000000100112112122211122211122211212112212121122112112112212212222112221121122211111111111111111111111111111111", "positions_angstrom": [[1.73, 4.347, 9.906], [8.499, 0.38, 6.459], [6.005, 5.307, 8.051], [9.253, 5.872, 6.994], [3.199, 3.147, 19.685], [6.703, 3.539, 10.137], [2.183, 1.842, 8.24], [8.112, 10.235, 7.902], [0.698, 2.908, 6.319], [6.378, 8.997, 9.468], [9.8, 2.844, 7.166], [6.465, 6.926, 11.253], [2.493, 2.923, 9.494], [5.594, 0.103, 7.433], [0.366, 4.772, 12.22], [4.859, 2.225, 11.486], [1.512, 9.627, 7.908], [7.076, 8.38, 10.81], [10.091, 1.973, 8.503], [9.551, 7.041, 9.79], [4.052, 3.62, 9.448], [7.318, 10.379, 5.447], [6.586, 1.025, 9.738], [1.83, 4.798, 11.483], [7.237, 1.687, 12.21], [7.854, 5.862, 6.162], [1.434, 7.113, 6.145], [9.721, 0.512, 10.828], [2.892, 8.34, 9.857], [1.994, 0.681, 5.879], [9.397, 4.352, 7.533], [1.72, 8.605, 13.873], [10.335, 1.862, 10.167], [9.395, 4.549, 11.515], [8.091, 4.993, 12.418], [7.11, 9.437, 12.037], [5.011, 2.874, 6.244], [5.503, 6.865, 5.944], [4.252, 7.87, 5.952], [8.638, 8.147, 10.485], [1.886, 8.711, 12.258], [1.46, 2.002, 10.496], [9.069, 6.907, 8.257], [4.816, 9.271, 5.236], [9.304, 5.542, 10.27], [0.527, 7.514, 10.206], [4.453, 3.463, 12.477], [2.5, 8.381, 8.3], [2.096, 2.129, 6.635], [8.59, 2.023, 6.436], [1.915, 7.719, 10.995], [5.71, 4.23, 5.663], [5.738, 3.947, 8.927], [6.64, 5.792, 12.434], [2.817, 5.042, 15.758], [6.37, 2.093, 10.905], [9.456, 3.047, 10.917], [1.685, 7.072, 7.764], [0.053, 6.23, 6.026], [9.991, 10.393, 6.153], [1.025, 9.971, 6.378], [2.895, 3.86, 12.305], [6.66, 10.376, 8.614], [6.28, 5.552, 6.45], [3.852, 8.416, 7.418], [5.303, 1.534, 5.362], [3.381, 3.003, 6.21], [5.571, 2.79, 7.789], [1.128, 8.597, 5.55], [5.608, 1.765, 16.283], [5.718, 0.02, 5.809], [2.946, 6.941, 5.459], [1.845, 0.861, 18.623], [9.929, 7.19, 15.858], [6.467, 9.229, 22.944], [3.111, 9.158, 19.877], [1.183, 2.276, 20.958], [6.465, 3.982, 22.946], [5.357, 10.115, 14.953], [8.218, 3.656, 24.757], [8.217, 8.908, 24.758], [4.715, 5.097, 23.239], [5.042, 4.524, 17.26], [1.22, 10.355, 21.032], [9.985, 0.934, 20.645], [9.966, 9.23, 22.941], [1.224, 1.214, 24.704], [8.216, 10.345, 23.231], [8.996, 3.17, 16.047], [4.142, 0.099, 16.648], [1.463, 9.304, 18.84], [9.969, 1.256, 22.75], [4.718, 1.214, 24.704], [2.964, 3.984, 22.946], [10.021, 10.151, 19.001], [8.721, 0.294, 13.953], [4.718, 10.344, 23.232], [8.184, 5.156, 21.109], [1.214, 3.654, 24.764], [8.254, 1.575, 17.247], [6.563, 5.65, 19.054], [6.466, 6.507, 22.755], [2.966, 7.76, 24.336], [9.955, 5.208, 19.189], [2.966, 2.507, 24.331], [2.929, 1.103, 20.47], [9.967, 2.51, 24.332], [7.991, 4.309, 17.34], [10.023, 6.599, 20.624], [1.212, 8.907, 24.758], [1.216, 5.095, 23.239], [1.019, 3.796, 19.779], [6.36, 2.947, 19.256], [2.969, 1.26, 22.744], [9.73, 9.34, 16.378], [3.309, 7.266, 20.562], [4.712, 3.654, 24.76], [8.127, 4.076, 19.316], [4.695, 4.428, 19.259], [9.97, 3.979, 22.945], [8.209, 1.217, 24.701], [1.207, 5.254, 21.118], [1.222, 6.467, 24.708], [1.215, 10.346, 23.231], [8.07, 7.096, 16.251], [2.971, 6.51, 22.752], [2.965, 9.235, 22.949], [9.966, 6.506, 22.754], [8.218, 6.466, 24.71], [3.441, 6.175, 18.889], [6.702, 6.723, 20.73], [6.465, 1.257, 22.746], [4.718, 8.904, 24.758], [6.467, 7.758, 24.336], [8.37, 7.719, 20.379], [8.189, 0.109, 21.094], [9.967, 7.762, 24.334], [4.771, 5.478, 21.043], [5.28, 8.086, 20.527], [6.464, 2.509, 24.329], [8.218, 5.096, 23.237], [4.717, 6.464, 24.714], [10.071, 4.982, 15.636], [4.666, 0.344, 21.168], [4.163, 3.396, 15.801], [2.974, 1.656, 16.141], [1.436, 1.803, 17.099], [0.037, 1.671, 15.923], [6.57, 5.951, 16.884], [1.175, 4.947, 16.492], [6.557, 1.376, 14.33], [10.213, 0.05, 14.972], [6.42, 1.53, 17.96], [1.373, 10.086, 14.432], [5.282, 8.123, 14.429], [5.417, 4.736, 12.227], [7.035, 10.159, 18.341], [5.144, 7.433, 16.423], [8.471, 0.221, 12.112], [1.038, 6.78, 17.059], [3.155, 7.049, 16.689], [2.708, 9.166, 17.183], [4.777, 2.825, 13.939], [3.103, 8.001, 14.548], [1.151, 3.544, 17.693], [4.688, 0.664, 18.443], [1.118, 7.642, 20.011], [0.408, 7.68, 14.225], [2.443, 6.294, 11.542], [7.758, 3.006, 14.682], [8.75, 10.293, 17.678], [9.564, 2.683, 19.677], [6.402, 6.541, 13.855], [6.293, 10.007, 20.275]]}, "structure_after_r2SCAN": {"cell_angstrom": [10.5, 10.5, 30.0], "elements": "O Si O Si O O O O O O Si O Si O O O O Si O Si O O O Si O O Si O O O O Si Si Si O O Si O Si O O O O O O O Si Si Si O Si O Si Si O Si O O O O Si O Si Si O O O O O O Si O O Hf O O O O O O O Hf O O Hf O O Hf Hf Hf Hf O O O O O Hf O O O O O Hf O Hf Hf Hf O Hf O Hf Hf O O O Hf O Hf Hf O O O O Hf O O O O O O Hf O O Hf O O Hf O O Hf Hf O O O In O Ga O In Ga In Ga Ga O In O O O Ga O In O O O O O O O O O Ga O O In", "tags": "100011000101101101011011100110011111000111001110001001111000010000000100112112122211122211122211212112212121122112112112212212222112221121122211111111111111111111111111111111", "positions_angstrom": [[1.774, 4.37, 9.939], [8.499, 0.38, 6.459], [6.005, 5.307, 8.051], [9.253, 5.872, 6.994], [3.727, 3.535, 19.456], [6.74, 3.547, 10.105], [2.183, 1.842, 8.24], [8.112, 10.235, 7.902], [0.698, 2.908, 6.319], [6.384, 9.025, 9.498], [9.8, 2.844, 7.166], [6.5, 6.985, 11.232], [2.509, 2.935, 9.495], [5.594, 0.103, 7.433], [0.404, 4.689, 12.273], [4.925, 2.277, 11.508], [1.512, 9.627, 7.908], [7.12, 8.419, 10.814], [10.091, 1.973, 8.503], [9.623, 7.116, 9.768], [4.069, 3.611, 9.462], [7.318, 10.379, 5.447], [6.595, 1.029, 9.737], [1.857, 4.812, 11.522], [7.33, 1.72, 12.164], [7.854, 5.862, 6.162], [1.434, 7.113, 6.145], [9.756, 0.523, 10.8], [2.99, 8.281, 9.816], [1.994, 0.681, 5.879], [9.397, 4.352, 7.533], [2.065, 8.893, 13.751], [10.36, 1.879, 10.151], [9.457, 4.569, 11.495], [8.121, 5.039, 12.327], [7.173, 9.433, 12.099], [5.011, 2.874, 6.244], [5.503, 6.865, 5.944], [4.252, 7.87, 5.952], [8.672, 8.19, 10.47], [2.114, 8.887, 12.131], [1.481, 2.023, 10.496], [9.069, 6.907, 8.257], [4.816, 9.271, 5.236], [9.515, 5.619, 10.296], [0.57, 7.701, 10.176], [4.544, 3.557, 12.453], [2.5, 8.381, 8.3], [2.096, 2.129, 6.635], [8.59, 2.023, 6.436], [1.972, 7.79, 10.974], [5.71, 4.23, 5.663], [5.738, 3.947, 8.927], [6.69, 5.856, 12.401], [3.22, 5.401, 15.702], [6.414, 2.115, 10.888], [9.478, 3.082, 10.863], [1.685, 7.072, 7.764], [0.053, 6.23, 6.026], [9.991, 10.393, 6.153], [1.025, 9.971, 6.378], [2.97, 3.918, 12.333], [6.66, 10.376, 8.614], [6.28, 5.552, 6.45], [3.852, 8.416, 7.418], [5.303, 1.534, 5.362], [3.381, 3.003, 6.21], [5.571, 2.79, 7.789], [1.128, 8.597, 5.55], [6.02, 2.096, 16.245], [5.718, 0.02, 5.809], [2.946, 6.941, 5.459], [2.272, 1.208, 18.452], [10.32, 7.553, 15.782], [7.074, 9.601, 22.781], [3.664, 9.547, 19.691], [1.801, 2.604, 20.777], [7.072, 4.354, 22.782], [5.706, 10.429, 14.907], [8.825, 4.028, 24.593], [8.824, 9.28, 24.594], [5.322, 5.469, 23.076], [5.52, 4.858, 17.107], [1.799, 10.689, 20.844], [10.601, 1.315, 20.488], [10.573, 9.602, 22.777], [1.831, 1.586, 24.541], [8.823, 10.717, 23.068], [9.432, 3.507, 15.869], [4.544, 0.454, 16.598], [1.926, 9.647, 18.754], [10.576, 1.628, 22.586], [5.325, 1.586, 24.54], [3.571, 4.355, 22.783], [10.495, 10.501, 18.861], [8.956, 0.438, 13.897], [5.325, 10.716, 23.068], [8.754, 5.517, 20.933], [1.822, 4.026, 24.601], [8.71, 2.0, 17.212], [7.102, 6.028, 18.86], [7.074, 6.878, 22.591], [3.573, 8.132, 24.172], [10.489, 5.577, 18.989], [3.573, 2.879, 24.168], [3.574, 1.42, 20.199], [10.574, 2.882, 24.169], [8.454, 4.664, 17.166], [10.579, 6.922, 20.46], [1.819, 9.279, 24.595], [1.823, 5.467, 23.075], [1.586, 4.118, 19.615], [6.861, 3.351, 19.166], [3.576, 1.632, 22.58], [10.112, 9.682, 16.291], [3.89, 7.68, 20.422], [5.319, 4.026, 24.596], [8.677, 4.434, 19.13], [5.223, 4.819, 19.115], [10.577, 4.351, 22.782], [8.816, 1.589, 24.538], [1.738, 5.576, 20.954], [1.83, 6.839, 24.544], [1.822, 10.718, 23.067], [8.43, 7.446, 15.932], [3.578, 6.882, 22.588], [3.572, 9.607, 22.786], [10.573, 6.878, 22.591], [8.825, 6.838, 24.546], [3.985, 6.577, 18.764], [7.268, 7.06, 20.553], [7.072, 1.629, 22.582], [5.325, 9.276, 24.594], [7.074, 8.13, 24.173], [8.932, 8.07, 20.21], [8.812, 0.47, 20.962], [10.574, 8.134, 24.17], [5.361, 5.843, 20.893], [5.857, 8.453, 20.408], [7.072, 2.881, 24.166], [8.825, 5.468, 23.073], [5.324, 6.836, 24.55], [10.478, 5.337, 15.52], [5.274, 0.697, 21.007], [4.511, 3.728, 15.751], [3.365, 1.95, 15.999], [1.803, 2.096, 16.916], [0.405, 1.972, 15.728], [6.992, 6.278, 16.649], [1.559, 5.316, 16.406], [6.875, 1.671, 14.306], [10.535, 0.337, 14.818], [6.84, 1.925, 17.912], [1.687, 10.385, 14.253], [5.68, 8.449, 14.293], [5.446, 4.851, 12.112], [7.452, 10.571, 18.25], [5.563, 7.805, 16.304], [8.548, 0.246, 12.108], [1.457, 7.144, 16.977], [3.577, 7.409, 16.564], [3.135, 9.51, 17.067], [5.04, 3.041, 13.91], [3.473, 8.334, 14.395], [1.563, 3.838, 17.518], [5.015, 1.162, 18.396], [1.68, 7.99, 19.918], [0.765, 7.967, 14.144], [2.354, 6.348, 11.591], [8.167, 3.252, 14.542], [9.186, 10.706, 17.585], [10.115, 3.064, 19.569], [6.482, 6.605, 13.828], [6.951, 10.329, 20.252]]}, "run_times": ["melt and quench of 2 cells with the learned potential PET-MAD, 64 runs (174 atoms): 2,272 to 5,808 s each on 4 vCPUs (AMD EPYC, Intel Xeon).", "r²SCAN relaxation, 127 runs (174 atoms): 98 to 1,355 s each on 16 vCPUs (AMD EPYC, Intel Xeon).", "HSE06 single point, 4 runs (174 atoms): 565 to 763 s each on 16 vCPUs (AMD EPYC)."]}